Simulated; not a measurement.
{"formula": "La3Au3Si2", "space_group": "Cmcm", "property": "electric field gradients and quadrupole couplings", "method": {"name": "r²SCAN", "program": "dft", "known_error": "These runs use's own PAW data, which differ from the ground state's."}, "notes": ["The gradients are for atoms at rest. Vzz is the tensor's principal value of largest size. A coupling is the size of eQVzz/h, for the isotope's tabulated quadrupole moment Q (Stone, IAEA, INDC(NDS)-0833, 2021). A site's number counts its element's sites in the structure's order.", "Spin–orbit coupling is left out, which can move the gradients at and beside Au. In our tests it moved some heavy elements' by next to nothing, and Bi's in Bi₂Se₃ by over half."], "caution": "Some of these results are doubtful; see the notes after them.", "values": {"sites": {"La1": {"Vzz_1e21_V_per_m2": -8.8, "asymmetry": 0.84, "isotope": "139La", "quadrupole_coupling_size_MHz": 43.8, "highest_NQR_line_MHz": 8.68}, "La2": {"Vzz_1e21_V_per_m2": -5.36, "asymmetry": 0.77, "isotope": "139La", "quadrupole_coupling_size_MHz": 26.7, "highest_NQR_line_MHz": 5.36}, "Au1": {"Vzz_1e21_V_per_m2": 23.9, "asymmetry": 0.6, "Vzz_axis": "along a", "isotope": "197Au", "quadrupole_coupling_size_MHz": 316, "highest_NQR_line_MHz": 167}, "Au2": {"Vzz_1e21_V_per_m2": 51.2, "asymmetry": 0.19, "Vzz_axis": "at 86° to its shortest bond (to Si)", "isotope": "197Au", "quadrupole_coupling_size_MHz": 677, "highest_NQR_line_MHz": 341}, "Si": {"Vzz_1e21_V_per_m2": 2.44, "asymmetry": 0.98}}}, "structure": {"cell": {"a": 4.361, "b": 11.337, "c": 16.025}, "sites": [["La", "4c", 0, 0.0876, 0.25], ["La", "8f", 0, 0.3754, 0.0898], ["Au", "4c", 0, 0.8065, 0.25], ["Au", "8f", 0, 0.0923, 0.0575], ["Si", "8f", 0, 0.3299, 0.6145]], "relaxed_in": "r²SCAN", "starting_structure": "a calculated one from the Alexandria database"}, "ground_state": {"method": "r²SCAN", "program": "dft", "energy_above_hull_meV_per_atom": 71, "magnetic_order": "none"}, "notes_on_the_results": {"notes": ["By Löwdin's projections in the DFT code, Au1's d orbitals hold 9.57 electrons, and dxy + dx²−y² − (dxz + dyz)/2 − dz² is −0.05, with z along the axis of Vzz; Au2's d orbitals hold 9.54 electrons, and dxy + dx²−y² − (dxz + dyz)/2 − dz² is −0.04, with z along the axis of Vzz. These counts move charge from anions to cations, so they compare only between sites with like neighbours, and to about 0.03 electron. A positive imbalance makes Vzz more positive, but uneven p orbitals, which aren't counted, often outweigh it.", "The gradient at Au1 and Au2 is less sure than the known error says. Those of linear gold(I) were 11 to 38% too small, and those of square-planar gold(III) up to 1.9 mm/s off, most of all where the measured one is near zero.", "At La1, La2 and Si, a coarser mesh of k-points may change the gradient by up to a quarter, or by 0.04 × 10²¹ V/m² where it is small.", "Where the asymmetry is near 1, Vzz's sign and axis say little."]}, "run_times": {"this_property": ["r²SCAN single point with electric field gradients (16 atoms, 480 k-points): 2.2 min on 4 vCPUs (Intel Xeon).", "r²SCAN single point with electric field gradients on a coarser k-mesh as a check (16 atoms, 288 k-points): 68 s on 4 vCPUs (Intel Xeon).", "r²SCAN single point (16 atoms, 288 k-points): 37 s on 16 vCPUs (Intel Xeon).", "Together these used 23 vCPU-minutes."]}}